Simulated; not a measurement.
{"formula": "Cu2BeSiTe4", "space_group": "I-42m", "property": "lattice thermal conductivity", "of": {"temperature_K": 300}, "method": {"name": "the phonons' Boltzmann equation with three-phonon, four-phonon and isotope scattering, and wave-like tunnelling between branches, on forces from r²SCAN+rVV10", "program": "The DFT code, phono3py 4.13 and FourPhonon 1.3, with our own scripts for the force constants", "known_error": "In our test of r²SCAN near 300 K on 44 crystals that are bonded in three dimensions, it lay typically 13% above single crystals' measured values and 50% above polycrystals', and one in ten was off by a factor of 2."}, "notes": ["The crystal is taken as perfectly ordered, and any mixing of its elements on one kind of site, as in a solid solution, would usually lower the conductivity, and greatly if their masses differ widely.", "The conductivity is a mean over directions, for the perfect lattice as it is at 0 K, whether or not that survives to this temperature.", "The force constants were fitted to the forces in 140 randomly displaced supercells, with Born charges found by perturbation theory with r²SCAN.", "The strongest bonds set the cubic forces' share, which says little of a loosely held atom.", "The carriers' medians are weighted by the heat that each mode carries, and that of the free path needn't be the product of the other two. These medians follow whichever modes still carry the heat, so more scattering can raise them.", "Branches are counted from the lowest at each wavevector.", "The phonons' mesh has 1,210 wavevectors, and a listed mode's share of the heat is that of all its equivalent wavevectors together. The modes nearest Γ also stand for the longer waves that the mesh misses, so their shares, and those of the lowest frequencies, depend on the mesh.", "Tunnelling between branches is in the conductivity, and is left out of the shares of the heat and of the medians.", "The grains' walls are taken to scatter every phonon. The values by axis within one grain have the bulk crystal's tunnelling.", "Wavevectors q are in the reciprocal axes of the conventional cell.", "The values leave out spin–orbit coupling.", "The remaining notes are on the crystal's structure and ground state.", "The ground state's two gaps alone don't show whether spin–orbit coupling has inverted the bands.", "r²SCAN+rVV10 puts Cu's and Ag's filled d levels too high, so such a compound's gap is typically 0.6 to 1.1 eV too narrow, and can close.", "With spin–orbit coupling a gap in r²SCAN+rVV10 is usually too narrow, unless the bands are inverted, so it needn't be nearer the real one than the gap without."], "values": {"conductivity_W_per_m_K": 15, "conductivity_by_axis_W_per_m_K": {"a": 16, "b": 16, "c": 12}, "isotopically_pure_conductivity_W_per_m_K": 15, "conductivity_in_100_nm_grains_W_per_m_K": 6.1, "conductivity_by_axis_within_one_100_nm_grain_W_per_m_K": {"a": 6.9, "b": 6.9, "c": 4.6}, "frequency_below_which_heat_is_carried_in_100_nm_grains_cm-1": {"50%": 57, "90%": 94}, "percent_of_heat_by_the_lowest_three_branches_in_100_nm_grains": 57, "lattice_thermal_diffusivity_mm2_per_s": 9.6, "isochoric_heat_capacity_MJ_per_m3_K": 1.54, "heat_carriers": {"median_free_path_nm": 180, "median_speed_km_per_s": 2.0, "median_lifetime_ps": 75, "percent_of_heat_capacity_that_carries_half_the_heat": 1.3}, "frequency_below_which_heat_is_carried_cm-1": {"50%": 39, "90%": 81}, "percent_of_heat_by_frequency_cm-1": {"0 to 20": 14, "20 to 30": 19, "30 to 40": 18, "40 to 50": 15, "50 to 60": 10, "60 to 70": 7, "70 to 80": 7, "80 to 90": 5, "90 to 100": 2, "over 100": 4}, "percent_of_heat_by_branch": {"1": 31, "2": 24, "3": 23, "4": 3, "5": 4, "6": 4, "7 to 24": 11}, "modes_that_carry_the_most_heat": [{"branch": 3, "at": "q = (1/11, 0, 0)", "equivalent_wavevectors": 4, "frequency_cm-1": 21, "speed_km_per_s": 3.9, "lifetime_ps": 400, "percent_of_heat": 5.1}, {"branch": 3, "at": "q = (1/11, 0, 1/5)", "equivalent_wavevectors": 8, "frequency_cm-1": 33, "speed_km_per_s": 4.1, "lifetime_ps": 120, "percent_of_heat": 3.2}, {"branch": 2, "at": "q = (1/11, 0, 0)", "equivalent_wavevectors": 4, "frequency_cm-1": 14, "speed_km_per_s": 2.6, "lifetime_ps": 520, "percent_of_heat": 2.9}, {"branch": 1, "at": "q = (1/11, 0, 1/5)", "equivalent_wavevectors": 8, "frequency_cm-1": 15, "speed_km_per_s": 1.9, "lifetime_ps": 410, "percent_of_heat": 2.2}, {"branch": 1, "at": "q = (1/11, 0, 0)", "equivalent_wavevectors": 4, "frequency_cm-1": 14, "speed_km_per_s": 2.6, "lifetime_ps": 380, "percent_of_heat": 2.2}, {"branch": 3, "at": "q = (0, 0, 1/5)", "equivalent_wavevectors": 2, "frequency_cm-1": 23, "speed_km_per_s": 4.0, "lifetime_ps": 270, "percent_of_heat": 2.0}, {"branch": 3, "at": "q = (1/11, 1/11, 0)", "equivalent_wavevectors": 4, "frequency_cm-1": 32, "speed_km_per_s": 4.1, "lifetime_ps": 140, "percent_of_heat": 1.8}, {"branch": 1, "at": "q = (2/11, 1/11, 1/5)", "equivalent_wavevectors": 16, "frequency_cm-1": 27, "speed_km_per_s": 2.1, "lifetime_ps": 170, "percent_of_heat": 1.6}], "heat_capacity_weighted_anharmonic_linewidth_percent_of_frequency": 0.86, "cubic_forces_at_classical_thermal_displacements_percent_of_harmonic": 19, "four_phonon_percent_of_heat_carrying_phonons_scattering": 14, "tunnelling_percent_of_conductivity": 1}, "structure": {"cell": {"a": 5.786, "c": 11.838}, "sites": [["Cu", "4d", 0, 0.5, 0.25], ["Be", "2a", 0, 0, 0], ["Si", "2b", 0, 0, 0.5], ["Te", "8i", 0.244, 0.244, 0.1245]], "relaxed_in": "r²SCAN+rVV10", "starting_structure": "a calculated one, made by putting other elements into a structure from the Materials Project or the Crystallography Open Database and relaxing it with the learned potential PET-OMat"}, "ground_state": {"method": "r²SCAN+rVV10", "program": "dft", "energy_above_hull_meV_per_atom": 33, "magnetic_order": "none"}, "notes_on_the_results": {"notes": ["The conductivity would be 18% higher without four-phonon scattering, and 2% lower in the relaxation-time approximation.", "Our own correction for the longest sound waves, which phono3py's mesh samples poorly, gives 11% of the conductivity.", "By the fitted force constants, the lowest optical mode at Γ is 67 cm⁻¹, moving the atoms mostly perpendicular to c, with 72% of its kinetic energy on Te and 21% on Cu; and the lowest mode of the waves that double the cell, at q = (1/2, 1/2, 0), is 41 cm⁻¹, moving the atoms mostly perpendicular to c, with 61% of its kinetic energy on Te and 39% on Cu.", "A separate calculation of its harmonic spectrum, by frozen waves, found no imaginary mode at its own wavevectors."]}, "run_times": {"this_property": ["Drawing of randomly displaced supercells: 1 s on 4 vCPUs (AMD EPYC).", "r²SCAN+rVV10 single point, 6 runs: from 22 s (24 atoms, 32 k-points) to 2.1 min (40 atoms, 20 k-points) on 4 vCPUs, summing to 6.6 min.", "r²SCAN+rVV10 single point, 2 runs (40 atoms, 60 k-points): 4 s each on one H100 GPU.", "r²SCAN+rVV10 single point, 136 runs: from 14 s (24 atoms, 32 k-points) to 54 s (40 atoms, 32 k-points) on 16 vCPUs, summing to 57 min.", "r²SCAN DFPT permittivity and Born charges with their ground state (8 atoms, 200 k-points, further k-points of its own for the field's response): 3.0 min on 4 vCPUs (Intel Xeon 6975P-C).", "phono3py and FourPhonon, phonon Boltzmann transport with three-phonon scattering and randomly sampled four-phonon processes, after a fit of force constants to given forces (8 atoms, 1,210 three-phonon q-points): 3.0 min on 16 vCPUs (Intel Xeon).", "Together these used 17 vCPU-hours and 8 s of an H100."]}}